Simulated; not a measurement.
{"formula": "VO", "space_group": "Pmmn", "property": "a structure, formation energy and energy above competing phases from up to four learned potentials", "method": {"name": "a look by learned potentials, starting from the crystal as relaxed in r²SCAN+U (U = 1 eV on V)", "program": "UPET 0.3.1; MACE 0.3.16; ASE 3.30", "run_in": "the learned potential PET-OMATPES", "as_run": ["Learned potentials relaxed the crystal again, with its symmetry kept, so the structure and all values here come from their relaxations and not from DFT's. They give no moments and no gap. This is PET-OMATPES's structure."], "in_general": "Up to four learned potentials, and not DFT, relax the crystal, its elements and its likeliest competing phases: PET-MAD 1.6 and PET-OMATPES, which learned r²SCAN, and PET-OMat and MACE-MPA-0, which learned PBE. The first that suits it gives the values. None has dispersion or tells magnetic orders apart. For nine in ten dense, nonmagnetic crystals, volume was within 1% of r²SCAN's, and energy above competing phases within 25 meV per atom. ASE relaxes each structure, and our own scripts compare their energies. A gas is taken as a solid, with a fixed correction to r²SCAN's gas in the potentials that learned that functional.", "caveats": ["Real VO has many of both its V and its O sites empty. This is the ideal structure, with none empty."]}, "notes": ["potential | learned from | space group | volume (Å³ per atom) | formation energy (eV per atom) | height above the lowest mixture (meV per atom) | height above the formula's lowest other listed structure (meV per atom)", "Fixed settings of the potentials' relaxations of a crystal and its competing phases, unless a run says otherwise: BFGS moves the atoms and the cell together, in steps of up to 0.15 Å, until the forces are under 0.003 eV/Å or ten energies in a row lie within 0.04 meV per atom. It stops after 300 steps, or fewer in a cell of over 20 atoms, and has then settled only if its energy moved by under 2 meV per atom in the last fifth of those steps."], "caution": "Some of these results are doubtful; see the notes after them.", "structure": {"origin_choice": 2, "cell": {"a": 3.149, "b": 4.299, "c": 2.958}, "sites": [["V", "2a", 0.25, 0.25, 0.2146], ["O", "2b", 0.25, 0.75, 0.2819]], "relaxed_in": "r²SCAN+U (U = 1 eV on V)", "starting_structure": "a calculated one from the Materials Project"}, "values": {"volume_in_a_learned_potential_at_its_own_relaxed_structure_in_Å³_per_atom": 10.42, "formation_energy_in_a_learned_potential_at_its_own_relaxed_structures_in_eV_per_atom": -2.013, "energy_above_competing_phases_in_a_learned_potential_at_its_own_relaxed_structures_in_meV_per_atom": 165}, "notes_on_the_results": {"notes": ["Learned potentials relaxed the crystal again, with its symmetry kept, so the structure and all values here come from their relaxations and not from DFT's. They give no moments and no gap. This is PET-OMATPES's structure.", "Relaxed VO: space group Fm-3m, 2 atoms in the primitive cell, 10.42 Å³ per atom, 5.33 g/cm³", "{\"group\": \"Fm-3m\", \"cell\": {\"a\": 4.368}, \"sites\": [[\"V\", \"4a\", 0, 0, 0], [\"O\", \"4b\", 0.5, 0.5, 0.5]]}", "The crystal began in space group Pmmn with 4 atoms in the primitive cell, and ended within 0.03 Å of this higher symmetry.", "Neighbours: V has 6 O at 2.18 Å [VO₆ octahedron]. O has 6 V at 2.18 Å. The shortest V–V distance is 3.09 Å.", "PET-OMATPES | r²SCAN | Fm-3m | 10.42 | −2.013 | 165 | 145", "PET-OMat | PBE | Fm-3m | 10.78 | not given | not given | −316", "MACE-MPA-0 | PBE | Fm-3m | 11.04 | not given | not given | −630", "Each potential's energies are on its own scale. It relaxed the elements too, and the listed phases that were likeliest to compete: 6 compounds of other formulas and one other structure of this formula. In PET-OMATPES the energy above these competing phases is 165 meV per atom, which is the height above the mixture.", "PET-MAD is left out, since it learned from calculations without spin. PET-OMat and MACE-MPA-0 learned the oxides and fluorides of V with a Hubbard U and the metal without, so those energies can't be compared. Given the above, the following numbers count as no result, and can be far off. PET-MAD gave a volume of 8.78 Å³ per atom, a formation energy of −1.869 eV per atom, a height of 190 meV per atom above the lowest mixture and a height of 311 meV per atom above the formula's lowest other listed structure. PET-OMat gave a formation energy of −0.775 eV per atom and a height of 310 meV per atom above the lowest mixture. MACE-MPA-0 gave a formation energy of −0.774 eV per atom and a height of 254 meV per atom above the lowest mixture.", "In PET-OMATPES, the lowest mixture is 74% V₃O₄ (structure by analogy, space group Fd-3m) and 26% V₇O₃ (from the Materials Project, space group C2/m), by atoms. In PET-OMat and MACE-MPA-0, it is 88% V₃O₄ (structure by analogy, space group Fd-3m) and 12% elemental V (space group Im-3m), by atoms. In PET-MAD, it is 81% V₅O₆ (from our own calculations, space group P-1) and 19% V₇O₃ (from the Materials Project, space group C2/m), by atoms. In each potential, the formula's lowest other listed structure is VO (structure by analogy, space group Pm-3m).", "PET-OMATPES learned plain r²SCAN, with no Hubbard U and no fitted references, so its energies aren't on the scale of a ground state in r²SCAN+U. The two that learned PBE differ by over 40 meV per atom in a height, although their atoms are arranged alike, so at least one of them is far off here.", "Relaxing the crystal took 6 steps in PET-OMATPES (from PET-OMat's result), 13 steps in PET-OMat and 14 steps in MACE-MPA-0."]}, "run_times": {"this_calculation": ["The learned potentials MACE-MPA-0, PET-MAD, PET-OMat and PET-OMATPES, relaxation in each, 11 runs: from 17 s (6 atoms) to 48 s (8 atoms) on 4 vCPUs, summing to 5.3 min."]}}